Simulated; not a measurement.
{"formula": "CrB2", "space_group": "P6/mmm", "property": "the elastic constants, and the bulk, shear and Young's moduli, in a hybrid", "method": {"name": "small strains in a hybrid, starting from the crystal as relaxed in r²SCAN0", "program": "dft", "run_in": "r²SCAN0", "in_general": "The crystal is strained slightly along each independent direction, in the hybrid that relaxed it and its own magnetic order. Each cell's atoms are relaxed on a coarse k-mesh, and r²SCAN's change of stress on a fine one corrects for that, except in a magnetic or correlated insulator, or where a strain nearly closes r²SCAN's gap. The moduli are Hill's means at 0 K. The DFT code relaxes the crystal and each strained cell's atoms, and gives the stresses. Our own scripts combine them and fit the constants."}, "caution": "Some of these results are doubtful; see the notes after them.", "structure": {"cell": {"a": 2.981, "c": 3.1}, "sites": [["Cr", "1a", 0, 0, 0], ["B", "2d", "1/3", "2/3", 0.5]], "relaxed_in": "r²SCAN0", "starting_structure": "a measured one from the Crystallography Open Database"}, "values": {"bulk_modulus_in_GPa": 230, "shear_modulus_in_GPa": 217, "Young's_modulus_in_GPa": 495}, "notes_on_the_results": {"notes": ["The DFT code strained the relaxed crystal in r²SCAN0. Its largest moment is 2.47 μB. Its stresses are corrected for a coarse k-mesh by runs of r²SCAN. r²SCAN has next to no gap there, so that correction is rough. With unscreened exchange a metal's shear constants may be further off. HSE06 is poor for d metals. In a magnetic alloy or element, r²SCAN0 has several states of the d orbitals, and one of lower symmetry may lie below this one. In our tests in HSE06 one did in four of eight such metals, by 0.04 to 0.21 eV per atom.", "Elastic constants in GPa (atoms relaxed under strains of about 2%, x along a and y in the plane of a and b): C₁₁ = 647, C₁₂ = 87.7, C₁₃ = 63.5, C₃₃ = 403, C₄₄ = 171.", "A polycrystal, by Hill's mean: bulk modulus 230 GPa, shear modulus 217 GPa, Young's modulus 495 GPa, Poisson's ratio 0.14.", "With 1,584 k-points on the coarse mesh in place of 1,210, the bulk and shear moduli are 232 and 217 GPa, and single strains' stiffnesses move by up to 2%.", "Held at the hybrid's lattice and not its own, and with its atoms relaxed, r²SCAN gives a bulk modulus of 231 GPa and a shear modulus of 187 GPa."], "on_the_method": {"caveats": ["The DFT code strained the relaxed crystal in r²SCAN0. Its largest moment is 2.47 μB. Its stresses are corrected for a coarse k-mesh by runs of r²SCAN.", "With 1,584 k-points on the coarse mesh in place of 1,210, the bulk and shear moduli are 232 and 217 GPa, and single strains' stiffnesses move by up to 2%.", "r²SCAN has next to no gap there, so that correction is rough. With unscreened exchange a metal's shear constants may be further off. HSE06 is poor for d metals. In a magnetic alloy or element, r²SCAN0 has several states of the d orbitals, and one of lower symmetry may lie below this one. In our tests in HSE06 one did in four of eight such metals, by 0.04 to 0.21 eV per atom."]}}, "run_times": {"this_calculation": ["r²SCAN relaxation in a fixed cell for the elastic constants, 5 runs (3 atoms, 15,000 k-points, spin-polarised): from 7 s (1 step) to 92 s (4 steps) on 16 vCPUs, summing to 3.1 min.", "r²SCAN0 relaxation in a fixed cell for the elastic constants, 5 runs (3 atoms, 1,210 k-points, spin-polarised): from 76 s (1 step) to 6.3 min (3 steps) on 16 vCPUs, summing to 17 min.", "r²SCAN single point for the elastic constants, 12 runs (3 atoms, spin-polarised): from 2 s (1,210 k-points) to 13 s (15,000 k-points) on 4 vCPUs (AMD EPYC), summing to 81 s.", "r²SCAN single point for the elastic constants, 2 runs (3 atoms, 15,000 k-points, spin-polarised): 18 to 31 s each on 16 vCPUs.", "r²SCAN0 single point for the elastic constants, 4 runs (3 atoms, 1,584 k-points, spin-polarised): 56 s to 3.0 min each on 16 vCPUs, summing to 8.0 min.", "Together these used 7.7 vCPU-hours."]}}